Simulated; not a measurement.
{"formula": "Y2Pd4InSn3", "space_group": "P-4m2", "property": "relaxed structure and formation energy", "method": {"name": "r²SCAN", "program": "dft", "known_error": "On alloys and other crystals with few anions or none in our tests, it missed measured formation enthalpies by 0.05 eV per atom and volumes by 1.5% on average. Its competing phases and elements may have used any of our builds. Put on one zero, their energies agreed within 0.13 meV per atom in nine of ten, but about one magnetic run in fifty ended in another state."}, "notes": ["A learned potential took the relaxation's first steps, and DFT finished it. No distortion of lower symmetry was looked for, except any that an order of spins or orbitals brings, so the crystal may be unstable against one.", "The values with spin–orbit coupling rest on a further run, with no atom moved. All the others leave it out.", "The hull is built from a list of measured and predicted phases of these elements, in the same method. Most of those were relaxed by a learned potential and then loosely by DFT, which in a few left the potential's cell as it was.", "In our tests the cohesive energies of 22 transition metals missed by 0.4 eV per atom on average, and a compound carries its elements' errors in proportion.", "The states at the Fermi level are averaged over about 0.1 eV.", "A label such as Pd1 counts that element's sites, in the structure's order.", "Our list of phases has no other structure of this formula, so none was compared.", "r²SCAN puts grey tin, the reference for Sn, about 0.1 eV per atom too far below white tin, the metal (against the real difference in Mehl et al., arXiv:2010.07168). So a metal's formation energy can be about 0.1 eV too high for each Sn atom, as our fit to measured intermetallics also finds, with a wide scatter. That changes its energy above the hull only where elemental Sn is a competing phase."], "values": {"formation_energy_eV_per_atom": -0.748, "energy_above_hull_meV_per_atom": 69, "cohesive_energy_eV_per_atom": 4.43, "band_gap_eV": 0.0, "states_at_fermi_level_per_eV_per_atom": 0.48, "unenhanced_sommerfeld_coefficient_mJ_per_K2_per_mol_of_atoms": 1.13, "density_g_per_cm3": 8.3, "volume_Å3_per_atom": 21.5, "magnetic_order": "none", "formation_energy_with_spin_orbit_eV_per_atom": -0.746, "band_gap_with_spin_orbit_eV": 0.0, "states_at_fermi_level_with_spin_orbit_per_eV_per_atom": 0.48, "dimensions_of_bonding": 3, "is_polar": false, "nearest_neighbours_Å": {"Pd–Sn": 2.55, "Pd–In": 2.69, "Y–Sn": 3.36}, "neighbours": {"Y": "6 Sn (4 at 3.36 and 2 at 3.59 Å), 8 Pd (4 at 3.37 and 4 at 3.49 Å) and 2 In at 3.59 Å [1 more Sn at 4.16 Å]", "Pd1 and Pd2": "4 Sn at 2.64 Å, 4 Pd at 3.11 Å and 4 Y at 3.49 Å", "Pd3": "3 Sn (1 at 2.55 and 2 at 2.69 Å), 2 In at 2.69 Å and 4 Y at 3.37 Å", "In": "4 Pd at 2.69 Å, 4 Sn at 3.11 Å and 4 Y at 3.59 Å [distorted cuboctahedron]", "Sn1": "4 Pd at 2.69 Å, 4 In at 3.11 Å and 4 Y at 3.59 Å [distorted cuboctahedron]", "Sn2": "5 Pd (1 at 2.55 and 4 at 2.64 Å) and 4 Y at 3.36 Å"}, "lowest_mixture_of_other_formulas": [{"formula": "YPdSn", "space_group": "Pnma", "share_of_atoms": 0.456, "formation_energy_eV_per_atom": -0.989, "structure_is_from": "the Materials Project"}, {"formula": "Y13Pd40Sn31", "space_group": "P6/mmm", "share_of_atoms": 0.311, "formation_energy_eV_per_atom": -0.773, "structure_is_from": "the Materials Project"}, {"formula": "Pd2In3", "space_group": "P-3m1", "share_of_atoms": 0.167, "formation_energy_eV_per_atom": -0.556, "structure_is_from": "the Materials Project"}, {"formula": "PdSn", "space_group": "Pnma", "share_of_atoms": 0.067, "formation_energy_eV_per_atom": -0.503, "structure_is_from": "the Materials Project"}], "energy_above_that_mixture_meV_per_atom": 69}, "structure": {"cell": {"a": 4.404, "c": 11.085}, "sites": [["Y", "2g", 0, 0.5, 0.2441], ["Pd", "1a", 0, 0, 0], ["Pd", "1b", 0.5, 0.5, 0], ["Pd", "2g", 0, 0.5, 0.6392], ["In", "1c", 0.5, 0.5, 0.5], ["Sn", "1d", 0, 0, 0.5], ["Sn", "2g", 0, 0.5, 0.8691]], "relaxed_in": "r²SCAN", "before_relaxation": {"source": "a guess, made by putting other elements into a known structure and scaling its cell", "space_group": "P-4m2", "cell": {"a": 4.537, "c": 10.571}, "sites": [["Y", "2g", 0, 0.5, 0.2529], ["Pd", "1a", 0, 0, 0], ["Pd", "1b", 0.5, 0.5, 0], ["Pd", "2g", 0, 0.5, 0.6298], ["In", "1c", 0.5, 0.5, 0.5], ["Sn", "1d", 0, 0, 0.5], ["Sn", "2g", 0, 0.5, 0.8732]]}}, "notes_on_the_results": {"notes": ["The formation energy is relative to hcp Y (ferromagnetic in r²SCAN, unlike the real metal; the moments lower that metal by about 40 meV per Y atom), fcc Pd (ferromagnetic in r²SCAN, unlike the real metal; the moments lower that metal by about 10 meV per Pd atom), tetragonal In and grey Sn.", "No lower state came from starting with parallel or opposed spins."]}, "run_times": {"relaxation_and_ground_state": ["The learned potential PET-MAD, first guess at the structure, which DFT may not use (10 atoms): 13 s on 4 vCPUs (AMD EPYC).", "r²SCAN single point, 8 runs: from 14 s (10 atoms, 144 k-points, light settings) to 59 s (20 atoms, 72 k-points, spin-polarised, light settings) on 4 vCPUs (AMD EPYC), summing to 3.6 min.", "r²SCAN single point, 2 runs (20 atoms, 72 k-points, spin-polarised, light settings): 18 to 27 s each on 16 vCPUs (AMD EPYC).", "r²SCAN relaxation, 2 runs (10 atoms): 18 s (196 k-points, 7 steps) and 18 s (384 k-points, 5 steps) on 16 vCPUs (AMD EPYC).", "r²SCAN single point with band energies (10 atoms, 200 k-points, bands at 121 k-points): 17 s on 16 vCPUs (AMD EPYC).", "r²SCAN single point with density of states (10 atoms, 147 k-points, 1,176-point k-mesh for the density of states): 11 s on 16 vCPUs (AMD EPYC).", "r²SCAN+SOC single point with density of states (10 atoms, 147 k-points, 1,176-point k-mesh for the density of states): 43 s on 16 vCPUs (AMD EPYC).", "Together these used 56 vCPU-minutes."]}}